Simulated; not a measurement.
{"formula": "FeOCl", "space_group": "Pmmn", "property": "the gap and the moments in a hybrid functional", "method": {"name": "a hybrid functional, starting from the crystal as relaxed in r²SCAN+U+rVV10 (U = 2.5 eV on Fe)", "program": "dft", "settings": {"hybrid": "B3LYP"}, "run_in": "B3LYP", "as_run": ["The DFT code calculated the crystal as relaxed in r²SCAN+U+rVV10, with no atom moved and in its magnetic order, in B3LYP, which has 20% exact exchange at every range, with parameters fitted to molecules."], "in_general": "Bands and any moments are made self-consistent in the hybrid from the ground state's magnetic order, with atoms held and without spin–orbit coupling. The less a crystal screens, the more exact exchange it needs. In our tests against 125 nonmagnetic solids' measured gaps, HSE06 was mostly nearer where PBE0 gave under 5 eV, which averaged 0.5 too wide. PBE0 was nearer above. Beyond 6.5 eV both fell short. The DFT code gives the levels and the moments, and our own scripts find the band edges among them."}, "structure": {"origin_choice": 2, "cell": {"a": 3.297, "b": 3.779, "c": 7.9}, "sites": [["Fe", "2a", 0.25, 0.25, 0.1155], ["O", "2b", 0.25, 0.75, 0.048], ["Cl", "2b", 0.25, 0.75, 0.668]], "relaxed_in": "r²SCAN+U+rVV10 (U = 2.5 eV on Fe)", "starting_structure": "a measured one from the Crystallography Open Database"}, "values": {"band_gap_by_B3LYP_in_eV": 2.89}, "notes_on_the_results": {"notes": ["The DFT code calculated the crystal as relaxed in r²SCAN+U+rVV10, with no atom moved and in its magnetic order, in B3LYP, which has 20% exact exchange at every range, with parameters fitted to molecules.", "Band gap (B3LYP): 2.89 eV, indirect. The least direct gap is 2.90 eV. That is in the zone of the magnetic cell, which is twice as large as the crystal's primitive cell and folds its bands. r²SCAN+U+rVV10's own gap is 2.14 eV, and its least direct gap is 2.16 eV.", "Moments in B3LYP: Fe 3.86 (3.89 before), O 0.19 (0.18 before), Cl 0.20 (0.18 before) μB, with a net moment of 0.00 μB per formula unit."]}, "run_times": {"this_calculation": ["B3LYP single point with band energies (12 atoms, 32 k-points, bands at 3 k-points, spin-polarised): 2.0 min on 16 vCPUs (AMD EPYC)."]}}